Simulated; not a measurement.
{"formula": "SrAuSi3", "space_group": "I4mm", "property": "sound speeds, the Debye temperature, and rough estimates of the thermal conductivity", "method": {"name": "Christoffel's equation for sound, starting from the crystal as relaxed in PBE", "program": "dft", "run_in": "PBE", "by_quantity": ["Debye temperature, longitudinal speed of sound, transverse speed of sound: PBE, from the elastic constants"], "in_general": "The elastic constants, from strained cells in the ground state's own method, give the speeds and the Debye temperature. Cahill's model gives the conductivity of a glass, and Slack's formula a rough one for the crystal, with no scattering calculated and the anharmonicity guessed from Poisson's ratio. In our test on 51 measured crystals, with r²SCAN's elastic constants, Slack's was typically off by a factor of 2.6, either way. The ground state's own program gives the stresses. Our own scripts fit the elastic constants to them, and apply the published formulas."}, "values": {"longitudinal_sound_speed_of_a_polycrystal_in_km/s": 4.66, "shear_sound_speed_of_a_polycrystal_in_km/s": 2.53, "Debye_mean_of_the_sound_speeds_in_km/s": 2.82, "highest_sound_speed_in_any_direction_in_km/s": 4.85, "lowest_sound_speed_in_any_direction_in_km/s": 2.24, "acoustic_impedance_of_a_polycrystal_in_MRayl": 28.9, "Debye_temperature_from_the_elastic_constants_in_K": 310, "least_lattice_thermal_conductivity_at_300_K_by_Cahill's_model_in_W/(m_K)": 0.69, "lattice_thermal_conductivity_at_300_K_by_Slack's_formula_in_W/(m_K)": null}, "structure": {"cell": {"a": 4.457, "c": 9.943}, "sites": [["Sr", "2a", 0, 0, 0], ["Au", "2a", 0, 0, 0.3666], ["Si", "2a", 0, 0, 0.622], ["Si", "4b", 0, 0.5, 0.2427]], "relaxed_in": "PBE", "starting_structure": "a calculated one from the Materials Project"}, "notes_on_the_results": {"notes": ["Sound, from the elastic constants by the DFT code's PBE: in a polycrystal 4.66 km/s lengthwise and 2.53 in shear, from a bulk modulus of 81.8 GPa, a shear modulus of 39.8 GPa and a density of 6.20 g/cm³. Its acoustic impedance is 28.9 MRayl.", "The three waves' speeds in km/s are 4.46, 2.88 and 2.31 along a; 4.65, 2.88 and 2.88 along c. Over all directions they range from 2.24 to 4.85.", "Debye temperature: 310 K, from a mean speed of 2.82 km/s, which is over the single crystal's directions and weights the slowest waves most.", "Cahill's model gives 0.69 W/(m K) at 300 K for the conductivity that its lattice would have as a glass, which is roughly the least that it could have.", "In PBE it is a metal, whose electrons carry and scatter heat, so Slack's estimate is left out."]}, "run_times": {"this_calculation": ["PBE relaxation in a fixed cell for the elastic constants, 4 runs (5 atoms, 15×15×15 k-mesh): from 20 s (4 steps) to 52 s (5 steps) on 16 vCPUs (AMD EPYC), summing to 2.2 min."]}}